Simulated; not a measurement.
{"formula": "K3Rh2IrSe6", "space_group": "C2/m", "property": "Bader charges", "method": {"name": "r²SCAN, with Bader's analysis of the density", "program": "our DFT code", "known_error": "In our tests on over 100 crystals, our DFT code's and VASP's mean charges of an element differed by 0.01 e in the median, and by about 0.3 e at most, in perchlorates, where our DFT code's match a calculation with all the electrons."}, "notes": ["A Bader charge is not an oxidation state: in a salt it's usually smaller, and in an alloy it also counts how the atoms share the space.", "Our own script averages the atoms' charges, and gives any maximum of the density on a bond between two like atoms of a non-metal or metalloid to those atoms.", "The values leave out spin–orbit coupling."], "structure": {"cell": {"a": 6.687, "b": 11.58, "c": 7.432, "beta": 107.45}, "sites": [["K", "2a", 0, 0, 0], ["K", "4g", 0, 0.3331, 0], ["Rh", "4h", 0, 0.1667, 0.5], ["Ir", "2d", 0, 0.5, 0.5], ["Se", "4i", 0.2237, 0, 0.6703], ["Se", "8j", 0.2233, 0.3335, 0.6703]], "relaxed_in": "r²SCAN", "starting_structure": "a calculated one from the Alexandria database"}, "values": {"mean_charges_e": {"K": 0.78, "Rh": 0.35, "Ir": 0.27, "Se": -0.55}, "mean_basin_volumes_Å3": {"K": 20.7, "Rh": 16.6, "Ir": 18.7, "Se": 26.7}}, "ground_state": {"method": "r²SCAN", "program": "our DFT code", "energy_above_hull_meV_per_atom": 3, "magnetic_order": "none"}, "notes_on_the_results": {"notes": ["The remaining notes are on the crystal's structure and ground state.", "At its size, the gap in r²SCAN is typically 20 to 40% too narrow, by our tests, and can be under half the real one."]}, "run_times": {"this_property": ["Our DFT code, r²SCAN single point with Bader charges (12 atoms, 180 k-points): 16 s on 16 vCPUs (Intel Xeon)."]}}